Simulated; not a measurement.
{"formula": "SrBe2H6", "space_group": "C2/m", "property": "orbital make-up of the electronic states", "method": {"name": "r²SCAN, with Löwdin's projections of the states", "program": "our DFT code", "known_error": "In our tests on 61 crystals, our DFT code and VASP agreed within 0.05 eV on a centre and 1 point on a share nine times in ten, but another choice of orbitals often changes a share by 10 to 60% of itself, and typically moves a centre by 0.1 eV, or by 0.3 for an early metal's d and 0.7 for a metal's p."}, "notes": ["Our DFT code projects the states on free atoms' orbitals, made orthogonal by Löwdin's method, and our own script averages over energy, so counts and shares are approximate.", "A shell's centre is the mean energy of the middle 80% of its filled states, over all its element's atoms, and its marks are the means around their 10% and 90% points. Its count includes its share of the bonds, so a formally empty shell has one too.", "Energies are from the valence-band top, and states are counted down to −12 eV. A shell may have gaps between its marks, so its centre is a mean and needn't be a level. Weight in a distant band can pull a mark far out, and the centre too.", "The shares of the highest filled and the lowest empty state are means over any states that are degenerate with them. Those within 0.3 eV can differ, since a flatter band nearby can outweigh that state.", "The rest of the states lies in shells that aren't named, such as most elements' outer s, or in no orbital, as between the atoms. Most metals' empty p shells aren't projected on, so their neighbours' counts and shares take in part of that weight.", "The empty d shell of Sr is projected on for the shares, and not for the counts.", "The d shell of Sr is wide enough to take in part of the neighbours' states, so its weight in the filled states can be too high.", "The remaining notes are on the crystal's structure and ground state.", "The gap in r²SCAN is typically 20 to 30% too narrow, by our tests."], "values": {"filled_shells": {"H 1s": {"electrons_per_atom": 1.2, "centre_eV": -2.08, "lower_mark_eV": -5.4, "upper_mark_eV": -0.4}}, "shares_within_0.3_eV_of_the_valence_band_top_percent": {"H 1s": 66, "Sr 4d": 4, "the rest": 30}, "shares_within_0.3_eV_of_the_conduction_band_bottom_percent": {"Sr 4d": 73, "H 1s": 5, "the rest": 22}, "shares_of_the_highest_filled_state_percent": {"H 1s": 69, "Sr 4d": 2, "the rest": 30}, "shares_of_the_lowest_empty_state_percent": {"Sr 4d": 75, "H 1s": 3, "the rest": 22}}, "structure": {"cell": {"a": 5.149, "b": 7.536, "c": 4.509, "beta": 100.33}, "sites": [["Sr", "2a", 0, 0, 0], ["Be", "4h", 0, 0.3628, 0.5], ["H", "4i", 0.3114, 0, 0.5687], ["H", "8j", 0.1268, 0.2788, 0.761]], "relaxed_in": "r²SCAN", "starting_structure": "a calculated one from the Alexandria database"}, "ground_state": {"method": "r²SCAN", "program": "our DFT code", "energy_above_hull_meV_per_atom": 41, "magnetic_order": "none"}, "run_times": {"this_property": ["Our DFT code, r²SCAN single point with density of states, 2 runs (9 atoms, 6×6×6 k-mesh, 13×13×13 k-mesh for the density of states): 7 to 12 s each on 16 vCPUs (Intel Xeon).", "Of these, the runs added for the analysis of the shells (methods run: r²SCAN) used 3.2 vCPU-minutes.", "Of these, the runs added for the analysis of the band edges (methods run: r²SCAN) used 1.9 vCPU-minutes.", "A calculation may also rest on runs that weren't added for it."]}}